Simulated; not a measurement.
{"formula": "LiMg(NH3)2(BH4)3", "space_group": "P6_3/m", "property": "orbital make-up of the electronic states", "method": {"name": "r²SCAN, with Löwdin's projections of the states", "program": "our DFT code", "known_error": "In our tests on 61 crystals, our DFT code and VASP agreed within 0.05 eV on a centre and 1 point on a share nine times in ten, but another choice of orbitals often changes a share by 10 to 60% of itself, and typically moves a centre by 0.1 eV, or by 0.3 for an early metal's d and 0.7 for a metal's p."}, "notes": ["Our DFT code projects the states on free atoms' orbitals, made orthogonal by Löwdin's method, and our own script averages over energy, so counts and shares are approximate.", "A shell's centre is the mean energy of the middle 80% of its filled states, over all its element's atoms, and its marks are the means around their 10% and 90% points. Its count includes its share of the bonds, so a formally empty shell has one too.", "What a shell has below the lowest energy that is counted, as in the 2s bands of N, O and F, is left out, so its count can be short.", "Energies are from the valence-band top, and states are counted down to −12 eV. A shell may have gaps between its marks, so its centre is a mean and needn't be a level. Weight in a distant band can pull a mark far out, and the centre too.", "The shares of the highest filled and the lowest empty state are means over any states that are degenerate with them. Those within 0.3 eV can differ, since a flatter band nearby can outweigh that state.", "The remaining notes are on the crystal's structure and ground state.", "The gap in r²SCAN is typically 20 to 30% too narrow, by our tests."], "caution": "Some of these results are doubtful; see the notes after them.", "structure": {"cell": {"a": 7.776, "c": 7.846}, "sites": [["Li", "2b", 0, 0, 0], ["Mg", "2c", "1/3", "2/3", 0.25], ["B", "6h", 0.0566, 0.3061, 0.25], ["N", "4f", "1/3", "2/3", 0.5205], ["H", "6h", 0.0313, 0.4497, 0.25], ["H", "6h", 0.1247, 0.7675, 0.25], ["H", "12i", 0.0223, 0.7882, 0.6216], ["H", "12i", 0.2271, 0.6922, 0.5698]], "relaxed_in": "r²SCAN", "starting_structure": "a calculated one from the Alexandria database"}, "values": {"filled_shells": {"B 2p": {"electrons_per_atom": 2.8, "centre_eV": -0.93, "lower_mark_eV": -2.1, "upper_mark_eV": -0.2}, "N 2p": {"electrons_per_atom": 4.4, "centre_eV": -3.82, "lower_mark_eV": -5.5, "upper_mark_eV": -0.8}, "H 1s": {"electrons_per_atom": 0.8, "centre_eV": -2.78, "lower_mark_eV": -6.6, "upper_mark_eV": -0.3}}, "shares_within_0.3_eV_of_the_valence_band_top_percent": {"H 1s": 47, "B 2p": 45, "N 2p": 7, "the rest": 1}, "shares_within_0.3_eV_of_the_conduction_band_bottom_percent": {"H 1s": 40, "B 2p": 5, "N 2p": 2, "the rest": 54}, "shares_of_the_highest_filled_state_percent": {"H 1s": 43, "B 2p": 40, "N 2p": 16, "the rest": 1}, "shares_of_the_lowest_empty_state_percent": {"H 1s": 30, "N 2p": 1, "B 2p": 1, "the rest": 68}}, "ground_state": {"method": "r²SCAN", "program": "our DFT code", "energy_above_hull_meV_per_atom": 0, "magnetic_order": "none"}, "notes_on_the_results": {"notes": ["The rest of the states lies in shells that aren't named, such as most elements' outer s, or in no orbital, as between the atoms. At the conduction-band bottom it is so large that the named shells are a poor description. Most metals' empty p shells aren't projected on, so their neighbours' counts and shares take in part of that weight."]}, "run_times": {"this_property": ["Our DFT code, r²SCAN single point with density of states (50 atoms, 4×4×4 k-mesh, 567-point k-mesh for the density of states): 25 s on 16 vCPUs (Intel Xeon)."]}}